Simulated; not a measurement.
{"formula": "VP2O7", "space_group": "P-1", "property": "magnetic ground state among collinear orders", "method": {"name": "r²SCAN+U (U = 1 eV on V)", "program": "dft", "known_error": "On oxides and halides with a U in our tests, it told rightly whether a magnet has a net moment or is an antiferromagnet in 158 of 184, missed measured ordered moments by 0.3 μB on average, and gave an order to 10 of 11 that really have none. Its competing phases and elements may have used any of our builds. Put on one zero, their energies agreed within 0.13 meV per atom in nine of ten, but about one magnetic run in fifty ended in another state."}, "notes": ["The moments are spins alone, and a site's is that within a sphere whose radius is about 0.4 of its atom's shortest bond.", "A U can give moments to a compound with one d electron that really has none, as it does the metal SrVO₃, and VO₂, whose ions really pair."], "caution": "Some of these results are doubtful; see the notes after them.", "values": {"magnetic_order": "antiferromagnetic", "kind_of_order_is_decided_in_this_method": false, "net_moment_μB_per_formula_unit": 0.0, "site_moments_μB": {"V": [0.8, -0.8]}, "list_of_orders": [{"order": "the ground state's order (spins opposed in none of the V–V pairs at 4.79 Å, none at 4.99 Å, all at 5.03 Å and all at 5.74 Å)", "energy_meV_per_magnetic_atom": -0.4}, {"order": "spins opposed in none of the V–V pairs at 4.79 Å, none at 4.99 Å, all at 5.03 Å and none at 5.74 Å", "energy_meV_per_magnetic_atom": -0.4}, {"order": "spins opposed in none of the V–V pairs at 4.79 Å, all at 4.99 Å, all at 5.03 Å and all at 5.74 Å", "energy_meV_per_magnetic_atom": -0.1}, {"order": "spins opposed in none of the V–V pairs at 4.79 Å, all at 4.99 Å, all at 5.03 Å and none at 5.74 Å", "energy_meV_per_magnetic_atom": -0.1}, {"order": "parallel spins", "energy_meV_per_magnetic_atom": 0}, {"order": "spins opposed in all of the V–V pairs at 4.79 Å, none at 4.99 Å, none at 5.03 Å and none at 5.74 Å", "energy_meV_per_magnetic_atom": 0.1}]}, "structure": {"cell": {"a": 5.112, "b": 6.616, "c": 7.929, "alpha": 69.7, "beta": 87.49, "gamma": 88.11}, "sites": [["V", "2i", 0.2372, 0.2013, 0.2295], ["P", "2i", 0.2411, 0.1068, 0.6708], ["P", "2i", 0.2849, 0.4678, 0.8022], ["O", "2i", 0.0371, 0.9485, 0.2567], ["O", "2i", 0.0881, 0.6498, 0.7408], ["O", "2i", 0.2031, 0.2966, 0.9829], ["O", "2i", 0.2735, 0.1185, 0.4754], ["O", "2i", 0.2843, 0.3484, 0.6587], ["O", "2i", 0.4378, 0.461, 0.1981], ["O", "2i", 0.447, 0.9631, 0.7866]], "relaxed_in": "r²SCAN+U (U = 1 eV on V)", "starting_structure": "a calculated one from the Alexandria database"}, "ground_state": {"method": "r²SCAN+U", "program": "dft", "energy_above_hull_meV_per_atom": 0}, "notes_on_the_results": {"notes": ["By their coarse meshes of k-points, the list's energies can be several meV off.", "The lowest orders that were compared lie within 1 meV per magnetic atom of each other, so in this method the crystal would order only below about 10 K, if at all, unless other pairs of spins couple more strongly.", "The magnetic order is undecided, since the lowest states are too close to rank with confidence. One of them has a net moment of 1.0 μB per formula unit, and the values are for another. Spins are parallel out to 4.99 Å, and opposed in all of the V–V pairs at 5.03 Å and in all at 5.09 Å. The spins form (100) layers 2.4 to 2.7 Å apart, two up and two down.", "This is the lowest state found from 17 collinear starts. The list's distances and energies, per V, are from rougher runs with fewer k-points, on the structure relaxed from parallel spins. With the full k-points, and relaxed only where that promised a gain, this state lies 0.4 meV per V below parallel spins. Relaxing this order promised next to no gain, so its structure is the one to which the parallel start relaxed. The gap depends on the order: in r²SCAN+U and on the same k-points, another state, with a net moment of 1.0 μB per formula unit, has a gap that is 0.29 eV narrower. The list leaves out further states, from +0.1 up.", "The electrons with a U may settle in several states, and this is the lowest that a search found in this cell."]}}